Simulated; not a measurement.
{"formula": "C16H12AgClN2O4S", "space_group": "P-1", "property": "refractive index and optical absorption", "method": {"name": "r²SCAN+rVV10 by independent particles, moved to HSE06's gap, without excitons, local fields, phonons or spin–orbit coupling", "program": "dft", "known_error": "In our tests on 54 crystals with direct gaps over 1.2 eV, it missed the refractive index measured below the gap by 3% on average, while Abbe numbers were about a quarter too high, and absorption near the edge was often only half the measured."}, "notes": ["Local fields would lower the index and the absorption most for light polarised perpendicular to its chains.", "The onsets share the error of HSE06's gap. In our tests on 80 compounds of Cu or Ag, HSE06 missed the measured gap by 0.35 eV on average, and was usually too narrow.", "Coordinates of k are in the reciprocal axes of the conventional cell.", "The remaining notes are on the crystal's structure and ground state.", "r²SCAN+rVV10 puts Cu's and Ag's filled d levels too high, so such a compound's gap is typically 0.6 to 1.1 eV too narrow, and can close."], "structure": {"cell": {"a": 7.025, "b": 8.065, "c": 16.248, "alpha": 103.11, "beta": 90.8, "gamma": 116.12}, "sites": [["Ag", "2i", 0.1791, 0.0431, 0.2439], ["C", "2i", 0.0468, 0.4226, 0.3579], ["C", "2i", 0.08, 0.3417, 0.4208], ["C", "2i", 0.1206, 0.6993, 0.7169], ["C", "2i", 0.1692, 0.6181, 0.3661], ["C", "2i", 0.1667, 0.3973, 0.1629], ["C", "2i", 0.2112, 0.3084, 0.008], ["C", "2i", 0.2293, 0.4539, 0.4919], ["C", "2i", 0.2774, 0.3354, 0.0935], ["C", "2i", 0.3219, 0.7318, 0.4361], ["C", "2i", 0.317, 0.255, 0.9441], ["C", "2i", 0.3505, 0.6501, 0.4995], ["C", "2i", 0.397, 0.8296, 0.0976], ["C", "2i", 0.444, 0.7524, 0.9484], ["C", "2i", 0.4504, 0.3041, 0.1145], ["C", "2i", 0.4978, 0.7674, 0.5737], ["C", "2i", 0.5104, 0.7764, 0.0339], ["O", "2i", 0.1237, 0.2853, 0.7576], ["O", "2i", 0.1515, 0.1396, 0.6167], ["O", "2i", 0.4116, 0.4535, 0.6869], ["O", "2i", 0.3953, 0.1884, 0.7329], ["N", "2i", 0.2983, 0.8714, 0.147], ["N", "2i", 0.3855, 0.1357, 0.3649], ["H", "2i", -0.0141, 0.1898, 0.4147], ["H", "2i", 0.0774, 0.3329, 0.9911], ["H", "2i", 0.0787, 0.4668, 0.1422], ["H", "2i", 0.1432, 0.6825, 0.3182], ["H", "2i", 0.185, 0.6165, 0.7414], ["H", "2i", 0.2513, 0.8211, 0.7017], ["H", "2i", 0.2512, 0.3925, 0.5417], ["H", "2i", 0.2803, 0.4938, 0.2192], ["H", "2i", 0.2695, 0.24, 0.8781], ["H", "2i", 0.3109, 0.7781, 0.932], ["H", "2i", 0.4178, 0.8824, 0.4413], ["H", "2i", 0.4966, 0.6719, 0.819], ["S", "2i", 0.0279, 0.8133, 0.807], ["Cl", "2i", 0.2718, 0.2658, 0.6975]], "relaxed_in": "r²SCAN+rVV10", "starting_structure": "a measured one from the Crystallography Open Database"}, "values": {"refractive_index_at_long_wavelengths": 1.83, "electronic_permittivity": 3.35, "refractive_index_at_589_nm": 1.89, "refractive_index_at_589_nm_by_polarisation": {"at 31° from b": 1.75, "at 5° from a": 1.87, "nearly perpendicular to the ab plane": 2.03}, "birefringence_at_long_wavelengths": 0.239, "birefringence_at_589_nm": 0.283, "abbe_number": 20, "onset_of_direct_absorption_at_1_per_μm_eV": 3.85, "onset_above_band_gap_eV": 0.08, "onset_of_direct_absorption_at_10_per_μm_eV": 4.34, "direct_absorption_at_589_nm_per_μm": 0, "efficiency_of_an_ideal_solar_cell_0.5_μm_thick_by_direct_absorption_percent": 0.2}, "ground_state": {"method": "r²SCAN+rVV10", "program": "dft", "energy_above_hull_meV_per_atom": 496, "magnetic_order": "none"}, "notes_on_the_results": {"notes": ["Every transition is moved up by 0.90 eV, which makes the least direct gap 3.79 eV, as in HSE06. The band gap in HSE06 is 3.76 eV, and without phonons nothing is absorbed between the two.", "The transition across r²SCAN+rVV10's least direct gap, at a point near k = (0.06, −0.55, 0.27), is weak: its Kane energy 2|p|²/m is 0.04 eV, as a mean over polarisations. The first transition at that point whose mean Kane energy is 1 eV or more lies 1.19 eV higher.", "Some polarisation reaches 1 per μm at 3.80 eV, and at 4.44 eV all of them do, a spread of 0.65 eV. The first polarisation lies at 34° from a and the last at 28° from b, 82° apart. In between, the strongest absorption falls back to 1.3 per μm, at 4.08 eV.", "Up to 11 eV, the mean ε₂, smoothed by 0.1 eV, has peaks of 5.3 at 5.0 eV, 3.4 at 6.2 eV, 1.3 at 7.8 eV and 3.0 at 9.7 eV.", "The remaining notes are on the crystal's structure and ground state.", "Its volume ends 5% smaller than in the measured structure from which it began. The calculation leaves out thermal and zero-point expansion."]}, "run_times": {"this_property": ["HSE06 single point with band energies (74 atoms, 12 k-points, bands at 7 k-points): 35 s on 32 vCPUs (AMD EPYC).", "r²SCAN+rVV10 single point with independent-particle optics (74 atoms, 24 k-points, 12-point k-mesh for the optics, 329 bands, k·p interpolation between the k-points): 61 s on 16 vCPUs (AMD EPYC).", "r²SCAN+rVV10 single point with independent-particle optics (74 atoms, 24 k-points, 1 k-point for the optics, 106 empty bands): 59 s on 16 vCPUs (AMD EPYC).", "Together these used 51 vCPU-minutes."]}}